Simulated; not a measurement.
{"material": "amorphous In₈₁Hf₁₉ oxide", "family": "amorphous oxide semiconductors", "design": {"base": "In", "second": "Hf", "second_percent": 19, "third": null, "third_percent": 0, "fourth": null, "fourth_percent": 0}, "nominal_atomic_percent": {"Hf": 7.32, "In": 31.21, "O": 61.46}, "method": "One cell of this glass, which learned potentials quenched from the melt and DFT then relaxed. One cell's values scatter about the glass's. Springs kept the hot anions from pairing. So fast a quench leaves more disorder than a real glass has, and the composition may really crystallise or unmix. VASP then calculated the cells in r²SCAN+rVV10 at one k-point, without spin. A cell counts as relaxed if no force is over 0.15 eV/Å. A learned potential proposes how the ions follow a strain or a field, and directions in which it slides are pinned. That can leave one cell's modulus a fifth too high. The moduli are Voigt's averages, an upper bound. Neighbours are counted within 1.32 times the cation's usual distance to its three nearest anions, and their means are over the cations. The mean bond length averages each kind of bond's median. The formation energy is from the elements' crystals and molecules, whose runs had their own cutoff and k-meshes, with no correction. The electrons' responses are plain r²SCAN's. ε∞ is from our DFT code, by perturbation theory on a 3×3×3 mesh, with the cells as VASP had relaxed them. The ions' part of κ is VASP's, with Born charges from a finite field at one k-point. The spectrum is VASP's, of independent electrons on a 3×3×3 mesh, with the empty bands raised by HSE06's shift. Tauc's line is fitted where α is 30,000 to 200,000 per cm, and no gap is given where it ends well below the cells' lowest transitions. The index is at 633 nm, from our DFT code's ε∞, with that spectrum's dispersion.", "check_against_measurements": {"summary": "Against measurements on dense films and bulk glasses of oxides and oxynitrides, this method's mean error, and its root-mean-square error in a change, were: density 1% low and 5% (45 cases); Young's modulus 18% low and 21% (29 cases); index 1% high and 3% (34 cases); dielectric constant κ 3% low and 37% (76 cases); Tauc gap 13% low and 23% (31 cases, and 1 with no value). Over amorphous materials of all sorts, they were 1% high and 2% for 50 bond lengths, and 1% high and 13% for 53 coordination numbers. No formation energy or thermal conductivity was compared. Those cases had ε∞ from VASP's finite field at one k-point, so the index and κ with our DFT code's ε∞ haven't been compared with measurements.", "properties": {"density": {"bar": "met", "least_change_taken_as_resolved": "12%"}, "Young's modulus": {"bar": "missed, with an error in a change of 21% (23% among films), against a bar of 11% and 64% for predicting no change", "least_change_taken_as_resolved": "26%"}, "refractive index": {"bar": "missed, with an error in a change of 4.1% among films, against a bar of 3.5% and 19% for predicting no change", "least_change_taken_as_resolved": "7%"}, "dielectric constant κ": {"bar": "missed, with an error in a change of 37% (45% among films), against a bar of 15% and 90% for predicting no change", "least_change_taken_as_resolved": "57%"}, "mean bond length": {"bar": "missed, with an error in a change of 2.7% among films, against a bar of 2% and 22% for predicting no change", "least_change_taken_as_resolved": "4%"}, "mean coordination number": {"bar": "missed, with an error in a change of 13% (15% among films), against a bar of 10% and 69% for predicting no change", "least_change_taken_as_resolved": "17%"}}}, "atoms_in_the_cell": {"Hf": 7, "In": 32, "O": 62}, "density_g_per_cm3": 7.39, "youngs_modulus_gpa": 125.14, "mean_coordination": 5.846, "mean_bond_length_angstrom": 2.158, "formation_energy_ev_per_atom": -2.191, "static_dielectric_constant": 17.534, "refractive_index": 2.145, "bulk_modulus_gpa": 128.309, "shear_modulus_gpa": 46.783, "electronic_dielectric_constant": 4.394, "hse06_gap_between_levels_at_gamma_ev": 2.779, "failures": [], "structure_from_the_learned_potential": {"cubic_cell_side_angstrom": 11.014, "positions_angstrom": {"Hf": [[10.578, 10.489, 9.189], [6.438, 5.154, 4.949], [3.126, 9.594, 4.055], [5.833, 8.24, 6.895], [3.073, 3.138, 5.654], [5.626, 4.149, 0.622], [2.3, 8.115, 8.814]], "In": [[7.854, 1.449, 9.951], [1.483, 5.302, 8.222], [7.522, 4.359, 8.513], [8.713, 10.221, 6.56], [8.36, 1.988, 4.162], [10.052, 4.08, 10.425], [2.143, 2.068, 10.435], [2.296, 5.569, 0.321], [8.929, 8.182, 3.775], [4.956, 6.871, 9.874], [3.473, 1.394, 2.389], [3.486, 6.772, 5.5], [9.677, 4.924, 5.61], [0.016, 0.223, 1.593], [6.334, 10.342, 4.084], [5.828, 0.96, 6.987], [7.317, 9.241, 9.612], [4.458, 3.332, 8.766], [0.495, 3.212, 2.682], [9.507, 7.209, 8.655], [10.603, 8.121, 0.656], [0.722, 6.426, 3.308], [8.628, 5.125, 2.45], [0.503, 8.511, 5.938], [10.581, 2.462, 7.518], [3.697, 4.578, 3.181], [8.001, 10.431, 1.396], [2.555, 9.33, 1.069], [4.625, 10.69, 10.022], [2.292, 0.507, 7.394], [0.189, 0.637, 5.057], [5.671, 7.349, 1.999]], "O": [[6.824, 5.531, 1.471], [4.271, 7.945, 8.131], [6.324, 2.469, 8.3], [1.831, 4.875, 2.202], [4.92, 3.745, 5.092], [2.481, 5.041, 4.928], [3.724, 3.492, 10.692], [3.956, 1.394, 6.352], [9.447, 0.479, 0.043], [7.229, 9.057, 5.567], [4.94, 6.168, 3.718], [4.444, 0.135, 3.796], [1.949, 7.843, 4.301], [9.838, 3.766, 1.371], [0.618, 1.334, 9.157], [0.689, 9.93, 10.98], [10.43, 0.373, 7.094], [5.738, 4.949, 9.476], [7.583, 3.826, 3.81], [4.349, 5.957, 0.836], [10.357, 6.993, 5.064], [9.084, 2.886, 8.976], [2.402, 2.593, 3.76], [6.175, 8.097, 10.959], [8.826, 5.575, 9.661], [4.73, 3.128, 2.126], [1.8, 10.512, 2.733], [7.321, 0.691, 5.618], [7.387, 7.758, 8.141], [7.775, 4.909, 6.541], [3.556, 1.231, 8.985], [7.029, 2.999, 10.977], [5.438, 6.364, 6.324], [7.41, 0.685, 2.883], [9.78, 9.549, 2.086], [1.335, 2.053, 6.292], [10.54, 4.688, 3.76], [7.809, 6.403, 4.081], [2.981, 3.994, 7.523], [10.751, 4.636, 7.416], [9.885, 6.866, 2.185], [9.337, 8.769, 10.161], [4.033, 8.699, 2.454], [9.993, 9.786, 4.883], [10.131, 8.854, 7.574], [3.493, 8.913, 10.297], [10.405, 1.422, 3.304], [1.47, 9.874, 8.368], [1.086, 4.173, 10.11], [1.917, 7.173, 6.991], [9.646, 2.686, 5.646], [5.719, 10.204, 8.135], [8.467, 10.824, 8.638], [4.424, 8.813, 5.432], [6.616, 10.898, 10.812], [0.537, 7.116, 9.408], [1.777, 10.305, 5.604], [1.475, 7.418, 1.255], [1.313, 1.888, 1.282], [7.091, 8.885, 2.675], [3.455, 0.37, 0.589], [2.964, 6.197, 9.494]]}}, "structure_relaxed_by_dft": {"cubic_cell_side_angstrom": 10.995, "positions_angstrom": {"Hf": [[10.553, 10.48, 9.174], [6.425, 5.142, 4.939], [3.122, 9.584, 4.055], [5.83, 8.238, 6.884], [3.064, 3.134, 5.638], [5.622, 4.142, 0.623], [2.285, 8.096, 8.817]], "In": [[7.833, 1.452, 9.922], [1.475, 5.286, 8.207], [7.508, 4.356, 8.503], [8.702, 10.211, 6.539], [8.35, 1.978, 4.144], [10.029, 4.069, 10.409], [2.132, 2.075, 10.421], [2.291, 5.555, 0.321], [8.906, 8.171, 3.774], [4.949, 6.865, 9.85], [3.463, 1.395, 2.377], [3.482, 6.759, 5.517], [9.648, 4.933, 5.593], [0.011, 0.214, 1.591], [6.311, 10.324, 4.074], [5.814, 0.962, 6.967], [7.306, 9.227, 9.589], [4.448, 3.326, 8.757], [0.493, 3.203, 2.684], [9.49, 7.185, 8.635], [10.58, 8.086, 0.642], [0.73, 6.414, 3.305], [8.617, 5.112, 2.438], [0.504, 8.502, 5.938], [10.554, 2.469, 7.493], [3.697, 4.583, 3.161], [7.984, 10.399, 1.381], [2.545, 9.309, 1.071], [4.613, 10.663, 10.006], [2.284, 0.511, 7.396], [0.209, 0.629, 5.035], [5.664, 7.343, 2.0]], "O": [[6.813, 5.54, 1.467], [4.242, 7.933, 8.09], [6.318, 2.456, 8.296], [1.825, 4.854, 2.194], [4.917, 3.731, 5.083], [2.474, 5.035, 4.913], [3.717, 3.495, 10.687], [3.94, 1.393, 6.346], [9.441, 0.469, 0.018], [7.241, 9.023, 5.542], [4.936, 6.168, 3.726], [4.431, 0.154, 3.791], [1.959, 7.83, 4.306], [9.825, 3.742, 1.372], [0.626, 1.329, 9.135], [0.691, 9.899, 10.948], [10.423, 0.371, 7.09], [5.724, 4.94, 9.465], [7.567, 3.816, 3.799], [4.343, 5.942, 0.847], [10.345, 6.987, 5.057], [9.069, 2.884, 8.95], [2.392, 2.579, 3.755], [6.166, 8.096, 10.939], [8.806, 5.569, 9.663], [4.73, 3.113, 2.123], [1.775, 10.49, 2.745], [7.308, 0.688, 5.604], [7.378, 7.727, 8.129], [7.75, 4.912, 6.537], [3.559, 1.235, 8.983], [7.056, 3.02, 10.957], [5.439, 6.356, 6.322], [7.398, 0.676, 2.864], [9.761, 9.52, 2.076], [1.327, 2.062, 6.279], [10.529, 4.683, 3.757], [7.806, 6.388, 4.079], [2.977, 3.994, 7.506], [10.708, 4.659, 7.407], [9.869, 6.845, 2.175], [9.312, 8.76, 10.138], [4.033, 8.693, 2.448], [9.989, 9.776, 4.868], [10.112, 8.836, 7.564], [3.5, 8.874, 10.283], [10.379, 1.418, 3.297], [1.462, 9.847, 8.345], [1.082, 4.15, 10.084], [1.901, 7.156, 6.993], [9.605, 2.705, 5.64], [5.702, 10.174, 8.11], [8.445, 10.808, 8.613], [4.457, 8.827, 5.406], [6.596, 10.894, 10.79], [0.524, 7.1, 9.437], [1.794, 10.288, 5.603], [1.476, 7.399, 1.275], [1.314, 1.877, 1.286], [7.075, 8.874, 2.666], [3.45, 0.346, 0.595], [2.958, 6.176, 9.473]]}}, "run_times": ["r²SCAN response to a field in our DFT code, 4 runs (101 to 104 atoms): 33 to 40 s each on one H100."]}